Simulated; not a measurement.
{"formula": "Ga2AsP", "space_group": "I-42d", "property": "point defect", "of": {"defect": "Cr on Ga's site"}, "method": {"name": "r²SCAN supercell at one k-point, searched from several starting structures in PBEsol, corrected for its size, and set against HSE06's band edges", "program": "VASP 6.6.1, with our DFT code for the band edges and the permittivity, and pydefect 0.10.1 for the correction", "known_error": "Twenty-nine levels of Ti to Cu, nearly all in tetrahedral semiconductors, were 0.2 eV from measured ones on average, but both in gaps of over 3.5 eV were 0.8 too high; formation energies were 0.5 eV off for Schottky and Frenkel pairs, nearly all in halides, and a like calculation of neutral oxygen vacancies was 0.8 eV off."}, "notes": ["Charges from +3 to −3 were calculated, in a supercell of 48 atoms whose images lie 10.4 Å apart. There, at one mean-value k-point, away from Γ, VASP relaxed 35 defect structures with PBEsol, and then, with r²SCAN, the best at each charge that the defect held. A relaxation stops, often at its first step in the second functional, once it is predicted to gain under 4 meV more in the first or 8 meV in the second, and that gain is counted. One that runs out of steps may have up to 50 meV left. The size correction (after Kumagai and Oba) uses a static permittivity of 12.3 to 12.4 by axis.", "Where Cr has a partly filled d or f shell, its levels are less sure, since r²SCAN misplaces such a shell.", "Only the nearest neighbours are listed, so longer bonds may be left out.", "The remaining notes are on the crystal's structure and ground state.", "The gap in r²SCAN is typically 20 to 30% too narrow, by our tests."], "caution": "Some of these results are doubtful; see the notes after them.", "values": {"host_band_gap_eV": 2.05, "stable_charges": [1, 0, -1, -2], "transition_levels": [{"charges": "+1/0", "above_valence_band_eV": 0.4, "below_conduction_band_eV": 1.65}, {"charges": "0/-1", "above_valence_band_eV": 1.01, "below_conduction_band_eV": 1.04}, {"charges": "-1/-2", "above_valence_band_eV": 1.74, "below_conduction_band_eV": 0.31}], "formation_energy_with_fermi_level_at_valence_band_top_eV": {"+1": 1.03, "0": 1.44, "-1": 2.45, "-2": 4.19}, "formation_energy_with_fermi_level_in_mid_gap_eV": 1.43, "growth_for_these_energies": {"favours_the_defect": "most", "chemical_potentials_from_elements_at_0_K_eV": {"Cr": -0.18, "Ga": -0.09}, "in_equilibrium_with": ["solid GaP from the Materials Project", "solid CrP from the Materials Project"]}, "unpaired_electrons": {"+1": 2, "0": 3, "-1": 4, "-2": 5}, "capture_of_a_carrier": {"charge_before": 0, "captures": "electron", "zero_phonon_line_eV": 1.04, "relaxation_energy_eV": 0.19, "mean_phonon_energy_meV": 24, "huang_rhys_factor": 7.9, "classical_barrier_to_nonradiative_capture_eV": 0.94, "emission_peak_if_radiative_eV": 0.85, "emission_width_at_300_K_eV": 0.24}}, "structure": {"cell": {"a": 5.558, "c": 11.104}, "sites": [["Ga", "8d", 0.2621, 0.25, 0.125], ["As", "4a", 0, 0, 0], ["P", "4b", 0, 0, 0.5]], "relaxed_in": "r²SCAN", "starting_structure": "a calculated one from the Alexandria database"}, "ground_state": {"method": "r²SCAN", "program": "our DFT code", "energy_above_hull_meV_per_atom": 3, "magnetic_order": "none"}, "notes_on_the_results": {"notes": ["Aligned by the mean electrostatic potential, HSE06's valence-band top lies 0.20 eV below r²SCAN's, and its conduction-band bottom 0.22 eV above r²SCAN's, whose gap is 1.63 eV with the supercell's settings. Unless it is said below, a deep level stays put while those edges move, so its depth changes by that edge's shift.", "At a charge of +1, with two unpaired electrons and 80% of the atoms' spin on one Cr, it has 2 P at 2.33 Å and 2 As at 2.42 Å, where Ga had 2 P at 2.37 Å and 2 As at 2.45 Å. At a charge of 0, with three unpaired electrons and 86% of the atoms' spin on one Cr, it has 2 P at 2.35 Å and 2 As at 2.45 Å, where Ga had 2 P at 2.37 Å and 2 As at 2.45 Å. At a charge of −1, with four unpaired electrons and 89% of the atoms' spin on one Cr, it has 2 P at 2.38 Å and 2 As at 2.48 Å, where Ga had 2 P at 2.37 Å and 2 As at 2.45 Å. At a charge of −2, with five unpaired electrons and 87% of the atoms' spin on one Cr, it has 2 P at 2.37 Å and 2 As at 2.49 Å, where Ga had 2 P at 2.37 Å and 2 As at 2.45 Å.", "These energies put the crystal 3 meV per atom above its competing phases of other formulas, which is within the functional's error, so it is taken as level with them, which narrows the chemical potentials' range or fixes them.", "At a charge of 0 the defect can capture an electron from the conduction-band bottom, which frees 1.04 eV. The atoms then move, by 2.7 amu^½ Å in mass-weighted distance, and give 0.19 eV to phonons, so the emission peaks at 0.85 eV. Of that relaxation, 0.04 eV is the correction for the cell's size, mostly for the ions' polarisation beyond it. The motion and its forces are only those within the cell. By the forces that set off that motion, the phonons' mean energy is 24 meV, and so the Huang–Rhys factor is 7.9. That makes the band 0.16 eV wide at half its height in the cold, and 0.24 eV at 300 K. The two states' parabolas cross 0.94 eV up, which is the classical barrier to capture without light. Any error in HSE06's gap passes into these energies. Stiff modes rule the phonons' mean energy, so the Huang–Rhys factor is a lower bound. This isn't the light of a transition within Cr's own d or f shells, which wasn't calculated. In our tests in GaN, this method's emission peaks were 0.15 to 0.9 eV too low.", "With the Fermi level at the valence-band top, the formation energy is 3.26 eV at a charge of +3 and 8.04 eV at −3. By these runs those charges are never stable, and in a larger cell the defect may not keep them.", "The remaining notes are on the crystal's structure and ground state.", "An estimate puts this formula's other structure higher. It rests on a stored DFT result in our DFT code's r²SCAN+rVV10, shifted by a fit to the scale of our DFT code's r²SCAN. Only the shift depends on a structure that a learned potential relaxed."]}, "run_times": {"this_property": ["Our DFT code, r²SCAN single point (8 atoms, 75 k-points): 8 s on 4 vCPUs (Intel Xeon).", "Our DFT code, HSE06 single point with band energies (8 atoms, 75 k-points, bands at 3 k-points): 26 s on 16 vCPUs (AMD EPYC).", "Our DFT code, r²SCAN single point with band energies (8 atoms, 147 k-points, bands at 4 k-points): 10 s on 4 vCPUs (Intel Xeon).", "Our DFT code, r²SCAN DFPT Γ-point phonons, permittivity and Born charges with their ground state (8 atoms, 5×5×5 k-mesh, 8×8×8 k-mesh for the density and further k-points of its own for the field's response): 42 s on 16 vCPUs (AMD EPYC).", "pydefect, finite-size charge corrections, 40 runs: 1 to 4 s each on 4 vCPUs, summing to 96 s.", "Its runs, timed or not, include those on the perfect crystal, and any on an element, but not those behind its hull of competing phases."]}}